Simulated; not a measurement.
{"series": "Ions by the loss of F from IrFₙCl, in the gas", "what_changes": "the number of F ligands, n", "about": "These values are gathered from the members' own records, and the series may have further members that aren't given here. A pair of members is compared in the methods that have both. The methods disagree on it if two put it in opposite orders, each by more than any stated margin, and it's otherwise too close to tell if one is within that margin. Signs are counted likewise. A percentage is null where the mean size is within the margin. Agreement between methods doesn't show that they're right.", "quantities": [{"quantity": "the threshold at 0 K of dissociative attachment, with the electron on what is lost, in eV", "methods_and_checks": ["A threshold is the least energy that an electron has to bring for the parts at rest, with no barrier or resonance calculated, and a negative one means that the step gives out energy. Single points in PySCF, in a triple-zeta basis with diffuse functions (quadruple zeta for CCSD(T)), on ωB97X-D3(BJ) structures, with a shared spin–orbit shift and, unless the value is vertical, zero-point energy. A member may never have been made. Each ion has the lowest form that any start reached. Other isomers weren't searched for, and may lie lower. Thresholds of attachment aren't checked against measurements."], "members": [{"member": "e⁻ + IrFCl → IrCl + F⁻", "ωB97M-V": 1.29, "PBE0-D3(BJ)": 1.38, "r²SCAN-D4": 1.59, "B2GP-PLYP-D3(BJ)": 1.23, "CCSD(T)": 1.34}, {"member": "e⁻ + IrF2Cl → IrFCl + F⁻", "ωB97M-V": -0.08, "PBE0-D3(BJ)": 0.11, "r²SCAN-D4": 0.26, "B2GP-PLYP-D3(BJ)": -0.08, "CCSD(T)": -0.09}, {"member": "e⁻ + IrF3Cl → IrF2Cl + F⁻", "ωB97M-V": 0.03, "PBE0-D3(BJ)": 0.26, "r²SCAN-D4": 0.66, "B2GP-PLYP-D3(BJ)": 0.07, "CCSD(T)": 0.06}], "agreement": {"margin": 0.05, "all methods": {"on_each_member's_sign": {"agree": 1, "disagree": 1, "too_close_to_tell": 1}, "on_each_pair's_order": {"agree": 3, "disagree": 0}}, "PBE0-D3(BJ) against ωB97M-V": {"on_each_member's_sign": {"agree": 1, "disagree": 1, "too_close_to_tell": 1}, "on_each_pair's_order": {"agree": 3, "disagree": 0}, "mean_difference": 0.17, "mean_absolute_difference_as_percent_of_the_mean_size": 36.4, "mean_absolute_difference_in_changes_between_members_as_percent_of_their_mean_size": 10.2}, "r²SCAN-D4 against ωB97M-V": {"on_each_member's_sign": {"agree": 1, "disagree": 1, "too_close_to_tell": 1}, "on_each_pair's_order": {"agree": 3, "disagree": 0}, "mean_difference": 0.423, "mean_absolute_difference_as_percent_of_the_mean_size": 90.7, "mean_absolute_difference_in_changes_between_members_as_percent_of_their_mean_size": 24.1}, "B2GP-PLYP-D3(BJ) against ωB97M-V": {"on_each_member's_sign": {"agree": 2, "disagree": 0, "too_close_to_tell": 1}, "on_each_pair's_order": {"agree": 3, "disagree": 0}, "mean_difference": -0.00667, "mean_absolute_difference_as_percent_of_the_mean_size": 7.1, "mean_absolute_difference_in_changes_between_members_as_percent_of_their_mean_size": 7.3}, "CCSD(T) against ωB97M-V": {"on_each_member's_sign": {"agree": 2, "disagree": 0, "too_close_to_tell": 1}, "on_each_pair's_order": {"agree": 3, "disagree": 0}, "mean_difference": 0.0233, "mean_absolute_difference_as_percent_of_the_mean_size": 6.4, "mean_absolute_difference_in_changes_between_members_as_percent_of_their_mean_size": 4.4}}}, {"quantity": "the threshold at 0 K of dissociative ionisation, in eV", "methods_and_checks": ["A threshold is the least energy that an electron has to bring for the parts at rest, with no barrier or resonance calculated, and a negative one means that the step gives out energy. Single points in PySCF, in a triple-zeta basis with diffuse functions (quadruple zeta for CCSD(T)), on ωB97X-D3(BJ) structures, with a shared spin–orbit shift and, unless the value is vertical, zero-point energy. A member may never have been made. Each ion has the lowest form that any start reached. Other isomers weren't searched for, and may lie lower. The check that follows covers only the members that are marked as within it. On 16 measured thresholds of dissociative ionisation (of halomethanes, three hydrides and three carbonyls), ωB97M-V is off by a mean of 0.25 eV (2.1%), which passes the limit of 3% that was set beforehand, as do its trends."], "members": [{"member": "e⁻ + IrFCl → IrCl⁺ + F + 2 e⁻", "ωB97M-V": 13.65, "PBE0-D3(BJ)": 13.56, "r²SCAN-D4": 13.93, "B2GP-PLYP-D3(BJ)": 13.68, "CCSD(T)": 13.72}, {"member": "e⁻ + IrF2Cl → IrFCl⁺ + F + 2 e⁻", "ωB97M-V": 13.54, "PBE0-D3(BJ)": 13.34, "r²SCAN-D4": 13.52, "B2GP-PLYP-D3(BJ)": 13.43, "CCSD(T)": 13.46}, {"member": "e⁻ + IrF3Cl → IrF2Cl⁺ + F + 2 e⁻", "note": "The doublet of IrF2Cl⁺ lies too close to its quartet to be sure of its spin.", "ωB97M-V": 13.87, "PBE0-D3(BJ)": 13.79, "r²SCAN-D4": 14.01, "B2GP-PLYP-D3(BJ)": 13.74, "CCSD(T)": 13.86}], "agreement": {"margin": 0.05, "all methods": {"on_each_member's_sign": {"agree": 3, "disagree": 0}, "on_each_pair's_order": {"agree": 3, "disagree": 0}}, "PBE0-D3(BJ) against ωB97M-V": {"on_each_member's_sign": {"agree": 3, "disagree": 0}, "on_each_pair's_order": {"agree": 3, "disagree": 0}, "mean_difference": -0.123, "mean_absolute_difference_as_percent_of_the_mean_size": 0.9, "mean_absolute_difference_in_changes_between_members_as_percent_of_their_mean_size": 36.4}, "r²SCAN-D4 against ωB97M-V": {"on_each_member's_sign": {"agree": 3, "disagree": 0}, "on_each_pair's_order": {"agree": 3, "disagree": 0}, "mean_difference": 0.133, "mean_absolute_difference_as_percent_of_the_mean_size": 1.1, "mean_absolute_difference_in_changes_between_members_as_percent_of_their_mean_size": 90.9}, "B2GP-PLYP-D3(BJ) against ωB97M-V": {"on_each_member's_sign": {"agree": 3, "disagree": 0}, "on_each_pair's_order": {"agree": 3, "disagree": 0}, "mean_difference": -0.07, "mean_absolute_difference_as_percent_of_the_mean_size": 0.7, "mean_absolute_difference_in_changes_between_members_as_percent_of_their_mean_size": 48.5}, "CCSD(T) against ωB97M-V": {"on_each_member's_sign": {"agree": 3, "disagree": 0}, "on_each_pair's_order": {"agree": 3, "disagree": 0}, "mean_difference": -0.00667, "mean_absolute_difference_as_percent_of_the_mean_size": 0.4, "mean_absolute_difference_in_changes_between_members_as_percent_of_their_mean_size": 45.5}}}, {"quantity": "the threshold at 0 K of dissociative attachment, with the electron on what remains, in eV", "methods_and_checks": ["A threshold is the least energy that an electron has to bring for the parts at rest, with no barrier or resonance calculated, and a negative one means that the step gives out energy. Single points in PySCF, in a triple-zeta basis with diffuse functions (quadruple zeta for CCSD(T)), on ωB97X-D3(BJ) structures, with a shared spin–orbit shift and, unless the value is vertical, zero-point energy. A member may never have been made. Each ion has the lowest form that any start reached. Other isomers weren't searched for, and may lie lower. Thresholds of attachment aren't checked against measurements."], "members": [{"member": "e⁻ + IrFCl → IrCl⁻ + F", "note": "The doublet of IrCl⁻ lies too close to its quartet to be sure of its spin.", "ωB97M-V": 2.87, "PBE0-D3(BJ)": 2.76, "r²SCAN-D4": 2.93, "B2GP-PLYP-D3(BJ)": 2.71, "CCSD(T)": 2.69}, {"member": "e⁻ + IrF2Cl → IrFCl⁻ + F", "ωB97M-V": 0.49, "PBE0-D3(BJ)": 0.6, "r²SCAN-D4": 0.87, "B2GP-PLYP-D3(BJ)": 0.43, "CCSD(T)": 0.39}, {"member": "e⁻ + IrF3Cl → IrF2Cl⁻ + F", "note": "The methods disagree on the spin of IrF2Cl⁻: the quartet is lower in r²SCAN-D4, by up to 0.10 eV. The relaxed IrF2Cl⁻ is taken as the doublet in every method.", "ωB97M-V": 0.17, "PBE0-D3(BJ)": 0.51, "r²SCAN-D4": 1.12, "B2GP-PLYP-D3(BJ)": 0.32, "CCSD(T)": 0.25}], "agreement": {"margin": 0.05, "all methods": {"on_each_member's_sign": {"agree": 3, "disagree": 0}, "on_each_pair's_order": {"agree": 2, "disagree": 1}}, "PBE0-D3(BJ) against ωB97M-V": {"on_each_member's_sign": {"agree": 3, "disagree": 0}, "on_each_pair's_order": {"agree": 3, "disagree": 0}, "mean_difference": 0.113, "mean_absolute_difference_as_percent_of_the_mean_size": 15.9, "mean_absolute_difference_in_changes_between_members_as_percent_of_their_mean_size": 16.7}, "r²SCAN-D4 against ωB97M-V": {"on_each_member's_sign": {"agree": 3, "disagree": 0}, "on_each_pair's_order": {"agree": 2, "disagree": 1}, "mean_difference": 0.463, "mean_absolute_difference_as_percent_of_the_mean_size": 39.4, "mean_absolute_difference_in_changes_between_members_as_percent_of_their_mean_size": 33.0}, "B2GP-PLYP-D3(BJ) against ωB97M-V": {"on_each_member's_sign": {"agree": 3, "disagree": 0}, "on_each_pair's_order": {"agree": 3, "disagree": 0}, "mean_difference": -0.0233, "mean_absolute_difference_as_percent_of_the_mean_size": 10.5, "mean_absolute_difference_in_changes_between_members_as_percent_of_their_mean_size": 11.5}, "CCSD(T) against ωB97M-V": {"on_each_member's_sign": {"agree": 3, "disagree": 0}, "on_each_pair's_order": {"agree": 3, "disagree": 0}, "mean_difference": -0.0667, "mean_absolute_difference_as_percent_of_the_mean_size": 10.2, "mean_absolute_difference_in_changes_between_members_as_percent_of_their_mean_size": 9.6}}}]}